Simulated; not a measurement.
{"material": "amorphous SiO₂/largely crystalline HfO₂ with an oxide layer of 50% Hg and 50% Yb", "family": "dipole layers between amorphous silica and largely crystalline hafnia", "design": {"dopant": "Yb", "codopant": "Hg", "share": 50}, "added_cations_1e14_per_cm2": {"Hg": 3.63, "Yb": 3.63}, "method": "Learned potentials made this structure. NEP89 quenched the two films, and PET-MAD relaxed them, and then, with every mass set to 25 u, melted the middle of the stack at 5000 K, held it at 3200 K for 4.5 ps, cooled it to 1400 K in 9 ps and then to 100 K, and relaxed it. r²SCAN in VASP at 420 eV (PAW, Γ point, dipole correction) then relaxed it for up to 12 steps, towards 0.12 eV/Å. Atoms tagged 0 stayed where the potentials put them, and those tagged 2 moved as one body. A threshold shift is the vacuum step of a blank, which is the same stack with a layer of HfO₂, less this stack's. The learned potential is poor for open 4f shells, so it melted Lu in place of Yb, and only the DFT relaxation tells the two apart. There Yb is trivalent, with its 4f electrons held in the core, so their levels are left out of the gap. Our DFT code has no PAW file of Eu, Gd or Yb with 4f in the core, so VASP calculated these cells. The undoped ones are our DFT code's.", "check_against_measurements": "This method missed its check: for six elements, differences between mean shifts were 0.32 V off, where 0.25 was allowed and predicting no change gives 0.44. That supports a large change's direction, and not its size. The other quantities are unchecked. No measured shift was compared for Hg. No measured shift was compared for Yb.", "limits": "There is no silicon channel, gate metal or fixed charge, and the layer was put at the interface by hand. The potentials have no explicit long-range electrostatics. PET-MAD's energies favour large dipoles more than r²SCAN's do, so it probably exaggerates differences between layers. The slab's free faces can set its gap. The melt's height is fixed by an assumed volume for each oxide, which the added thickness mostly repeats.", "note": "This is one small glass. Its step scatters from glass to glass by 0.6 to 1.2 V, depending on the layer, so only the mean of many is a prediction. A state's shares are of its weight inside VASP's PAW spheres, and another division would give other shares.", "zero_of_the_shifts": "The blank only adds HfO₂ to HfO₂, which should shift nothing, yet its vacuum step lies 0.26 ± 0.05 V from that of the stack with no layer, for an unknown cause. So the zero of these shifts is unsure by about that much, and those from the blank were mostly more negative than the measured ones.", "left_out_of_the_mean_because": "the gap was under 0.2 eV", "r2SCAN": {"vacuum_step_hafnia_less_silica_eV": -1.356, "slab_gap_eV": 0.028, "highest_filled_state_shares": {"O": 0.94, "Si": 0.0, "Hf": 0.01, "Hg": 0.05, "Yb": 0.0}, "lowest_empty_state_shares": {"O": 0.94, "Si": 0.0, "Hf": 0.04, "Hg": 0.0, "Yb": 0.02}, "threshold_shift_V": -0.485, "largest_force_left_eV_per_angstrom": 0.539, "dopants": {"Hg": {"effective_coordination_number": 1.54, "oxygen_bond_angstrom": 2.059, "share_of_its_oxygens_on_Si": 0.83, "share_of_its_oxygens_on_Hf": 0.33}, "Yb": {"effective_coordination_number": 4.72, "oxygen_bond_angstrom": 2.169, "share_of_its_oxygens_on_Si": 0.47, "share_of_its_oxygens_on_Hf": 0.59}}, "Si_O_Si_bridges": 39, "oxygens_on_one_Si": 19, "O_O_bonds": 0}, "structure_from_the_learned_potentials": {"cell_angstrom": [10.5, 10.5, 29.0], "elements": "O Si O Si O O Si Si O Si O Si O O O O Si O O O O Si Si O O O Si O O O O O Si O O O O Si O O O O Si O O Si Si Si O O O Si O O Si O O O O O O Si Si O O O O O Si Si Si Si O Hf O O Hf O O O Hf Hf O O O Hf O Hf O Hf O O Hf O O O O Hf O O O O O Hf Hf O O Hf Hf O O Hf Hf O Hf O O Hf O O O O O O O O Hf O Hf O Hf O O O O O O Hf O O O Hf Hf Hf O Hg O Hg Yb O O Yb Hg Hg O O Yb O Yb O O O", "tags": "001110000111110001010111100110010101011101101011111100110110000000000011112222222112121111212222121111112121222222222121111222211122121211112111111111111111111111", "positions_angstrom": [[10.264, 2.8, 5.362], [2.263, 7.018, 6.906], [2.553, 8.036, 17.958], [7.518, 9.228, 14.867], [2.423, 9.434, 10.758], [3.798, 2.827, 8.151], [10.419, 5.594, 7.402], [8.931, 3.667, 5.87], [3.517, 6.931, 5.903], [8.174, 6.688, 13.098], [6.236, 8.667, 10.278], [3.267, 2.504, 9.663], [5.211, 4.392, 11.706], [8.295, 10.111, 9.318], [2.628, 7.058, 8.486], [5.298, 7.05, 7.727], [6.586, 6.3, 8.319], [8.033, 8.172, 13.746], [7.691, 7.498, 8.384], [7.748, 3.973, 11.674], [1.378, 5.684, 6.723], [0.65, 3.017, 14.513], [0.682, 8.231, 17.695], [9.068, 2.208, 9.682], [0.1, 0.38, 10.654], [4.754, 1.205, 6.21], [3.985, 2.627, 6.547], [3.423, 2.898, 12.817], [0.441, 7.002, 16.642], [5.816, 10.239, 8.18], [1.142, 0.468, 5.992], [9.302, 5.366, 18.267], [9.658, 3.0, 8.432], [4.599, 2.138, 10.53], [2.437, 2.69, 5.998], [9.617, 2.442, 14.459], [10.167, 6.987, 8.178], [6.638, 5.065, 11.307], [2.414, 3.606, 10.541], [5.791, 1.99, 12.896], [7.506, 3.908, 5.084], [0.235, 8.362, 10.22], [7.047, 9.116, 8.966], [3.308, 9.922, 7.302], [0.927, 3.5, 12.963], [5.055, 7.336, 6.14], [1.45, 10.418, 9.904], [0.302, 7.361, 11.563], [6.48, 5.6, 9.774], [8.322, 0.81, 11.777], [1.074, 6.247, 10.586], [2.29, 3.923, 12.17], [1.452, 8.335, 6.398], [1.031, 9.946, 8.398], [0.969, 7.222, 9.264], [2.368, 1.204, 9.584], [5.306, 8.948, 5.916], [2.617, 5.446, 12.467], [9.355, 6.811, 11.975], [5.923, 6.235, 5.274], [10.247, 4.506, 8.584], [1.723, 9.815, 6.977], [6.281, 4.722, 5.845], [6.855, 5.044, 7.335], [4.933, 3.802, 5.917], [8.547, 2.899, 7.253], [9.44, 5.187, 6.18], [0.447, 2.175, 7.847], [0.943, 2.064, 6.277], [4.836, 10.209, 6.874], [4.818, 2.853, 11.972], [9.025, 0.703, 10.359], [0.814, 9.637, 16.795], [1.81, 0.883, 16.734], [0.67, 6.402, 23.852], [0.664, 8.844, 23.914], [9.419, 2.456, 23.491], [2.415, 6.451, 21.894], [4.165, 6.401, 23.851], [2.416, 1.204, 21.91], [2.415, 7.697, 23.483], [4.19, 3.922, 18.664], [8.449, 3.58, 16.844], [9.416, 9.176, 22.101], [1.002, 8.068, 12.855], [5.918, 2.456, 23.492], [5.714, 8.018, 18.236], [5.976, 1.339, 19.741], [6.814, 6.355, 12.294], [4.113, 9.228, 18.722], [5.913, 6.455, 21.893], [0.087, 1.893, 17.327], [0.668, 5.039, 22.376], [2.416, 3.922, 22.094], [7.667, 8.844, 23.916], [0.667, 3.601, 23.91], [3.646, 0.195, 15.962], [9.416, 7.7, 23.484], [2.608, 0.131, 18.462], [7.632, 7.76, 19.848], [4.192, 5.218, 20.262], [4.072, 7.759, 20.123], [4.258, 10.499, 20.339], [9.448, 6.757, 19.721], [4.166, 10.29, 22.392], [0.57, 2.58, 19.802], [9.419, 6.452, 21.897], [2.415, 6.569, 19.678], [7.668, 10.292, 22.394], [5.918, 3.926, 22.097], [7.668, 1.159, 23.869], [2.417, 2.454, 23.492], [0.666, 10.291, 22.392], [9.42, 3.922, 22.092], [7.67, 5.038, 22.373], [0.67, 1.157, 23.868], [4.165, 8.842, 23.912], [9.485, 1.164, 19.676], [4.168, 1.156, 23.867], [0.767, 7.735, 19.4], [4.131, 2.515, 20.09], [7.479, 8.629, 16.341], [5.874, 2.773, 18.235], [5.918, 9.18, 22.104], [7.67, 3.601, 23.906], [5.917, 1.208, 21.91], [5.916, 7.698, 23.483], [2.589, 5.181, 18.232], [7.516, 9.167, 18.286], [7.049, 1.907, 15.22], [4.166, 5.038, 22.375], [2.416, 9.177, 22.101], [7.601, 5.287, 20.256], [9.417, 1.203, 21.911], [9.446, 8.343, 18.232], [7.665, 6.404, 23.847], [2.614, 2.627, 17.95], [2.314, 1.466, 19.865], [0.691, 5.366, 20.228], [7.687, 0.0, 20.246], [4.166, 3.599, 23.908], [7.51, 4.083, 18.554], [8.754, 1.679, 16.232], [5.874, 6.671, 19.759], [1.627, 1.804, 14.934], [10.336, 9.361, 13.9], [5.786, 10.5, 18.282], [3.088, 6.648, 13.987], [5.228, 1.087, 14.783], [8.796, 10.354, 14.861], [5.835, 5.265, 18.26], [7.936, 2.397, 13.03], [3.499, 8.656, 15.421], [4.343, 9.149, 10.49], [8.512, 0.501, 17.889], [6.103, 9.816, 14.403], [9.577, 5.544, 16.044], [0.663, 4.192, 15.666], [0.803, 3.931, 18.155], [0.615, 0.093, 20.299], [8.545, 5.671, 14.265], [7.91, 2.542, 19.779]]}, "structure_after_r2SCAN": {"cell_angstrom": [10.5, 10.5, 29.0], "elements": "O Si O Si O O Si Si O Si O Si O O O O Si O O O O Si Si O O O Si O O O O O Si O O O O Si O O O O Si O O Si Si Si O O O Si O O Si O O O O O O Si Si O O O O O Si Si Si Si O Hf O O Hf O O O Hf Hf O O O Hf O Hf O Hf O O Hf O O O O Hf O O O O O Hf Hf O O Hf Hf O O Hf Hf O Hf O O Hf O O O O O O O O Hf O Hf O Hf O O O O O O Hf O O O Hf Hf Hf O Hg O Hg Yb O O Yb Hg Hg O O Yb O Yb O O O", "tags": "001110000111110001010111100110010101011101101011111100110110000000000011112222222112121111212222121111112121222222222121111222211122121211112111111111111111111111", "positions_angstrom": [[10.264, 2.8, 5.362], [2.263, 7.018, 6.906], [2.722, 7.855, 18.219], [7.702, 9.193, 14.984], [2.401, 9.583, 10.858], [3.798, 2.827, 8.151], [10.419, 5.594, 7.402], [8.931, 3.667, 5.87], [3.517, 6.931, 5.903], [8.292, 6.584, 13.208], [6.185, 8.592, 10.223], [3.312, 2.481, 9.661], [5.325, 4.335, 11.582], [8.251, 10.105, 9.363], [2.628, 7.058, 8.486], [5.298, 7.05, 7.727], [6.586, 6.3, 8.319], [8.144, 8.054, 13.912], [7.691, 7.498, 8.384], [7.88, 3.974, 11.682], [1.378, 5.684, 6.723], [0.873, 2.981, 14.647], [0.993, 8.146, 17.984], [9.043, 2.204, 9.668], [0.067, 0.382, 10.642], [4.754, 1.205, 6.21], [3.985, 2.627, 6.547], [3.632, 2.863, 12.84], [0.594, 6.881, 16.98], [5.816, 10.239, 8.18], [1.142, 0.468, 5.992], [9.526, 5.151, 18.475], [9.658, 3.0, 8.432], [4.634, 2.022, 10.523], [2.437, 2.69, 5.998], [9.849, 2.369, 14.577], [10.167, 6.987, 8.178], [6.758, 5.055, 11.3], [2.511, 3.569, 10.601], [6.015, 2.015, 12.856], [7.506, 3.908, 5.084], [0.315, 8.305, 10.273], [7.033, 9.102, 8.944], [3.308, 9.922, 7.302], [1.15, 3.468, 13.102], [5.055, 7.336, 6.14], [1.42, 10.466, 9.888], [0.377, 7.245, 11.574], [6.592, 5.637, 9.794], [8.363, 0.867, 11.818], [1.098, 6.143, 10.556], [2.47, 3.874, 12.225], [1.452, 8.335, 6.398], [1.031, 9.946, 8.398], [0.99, 7.173, 9.259], [2.343, 1.235, 9.529], [5.306, 8.948, 5.916], [2.808, 5.401, 12.479], [9.445, 6.72, 12.067], [5.923, 6.235, 5.274], [10.247, 4.506, 8.584], [1.723, 9.815, 6.977], [6.281, 4.722, 5.845], [6.855, 5.044, 7.335], [4.933, 3.802, 5.917], [8.547, 2.899, 7.253], [9.44, 5.187, 6.18], [0.447, 2.175, 7.847], [0.943, 2.064, 6.277], [4.836, 10.209, 6.874], [4.982, 2.8, 11.914], [8.991, 0.715, 10.361], [1.105, 9.545, 17.086], [2.098, 0.812, 16.887], [0.918, 6.212, 24.041], [0.913, 8.654, 24.103], [9.668, 2.266, 23.68], [2.664, 6.261, 22.082], [4.414, 6.211, 24.04], [2.665, 1.013, 22.098], [2.664, 7.507, 23.672], [4.421, 3.747, 18.898], [8.602, 3.464, 16.992], [9.664, 8.986, 22.29], [1.131, 7.928, 12.849], [6.167, 2.266, 23.68], [5.96, 7.867, 18.453], [6.183, 1.18, 19.966], [6.922, 6.266, 12.4], [4.34, 9.06, 18.941], [6.162, 6.265, 22.082], [0.321, 1.811, 17.318], [0.917, 4.848, 22.564], [2.665, 3.731, 22.283], [7.916, 8.654, 24.105], [0.916, 3.41, 24.099], [3.917, 0.282, 16.055], [9.665, 7.509, 23.673], [2.883, -0.043, 18.604], [7.906, 7.571, 19.986], [4.426, 5.041, 20.469], [4.304, 7.565, 20.294], [4.46, 10.31, 20.535], [9.679, 6.518, 19.942], [4.415, 10.1, 22.581], [0.786, 2.348, 19.912], [9.668, 6.261, 22.086], [2.646, 6.385, 19.913], [7.916, 10.102, 22.583], [6.167, 3.736, 22.285], [7.917, 0.968, 24.058], [2.666, 2.263, 23.681], [0.915, 10.1, 22.581], [9.669, 3.732, 22.281], [7.919, 4.848, 22.562], [0.919, 0.966, 24.057], [4.413, 8.652, 24.101], [9.674, 0.995, 19.916], [4.417, 0.966, 24.056], [0.974, 7.595, 19.714], [4.345, 2.319, 20.285], [7.657, 8.658, 16.505], [6.102, 2.595, 18.482], [6.166, 8.99, 22.293], [7.919, 3.41, 24.095], [6.166, 1.017, 22.098], [6.165, 7.508, 23.672], [2.834, 4.995, 18.467], [7.717, 9.062, 18.473], [7.284, 1.958, 15.224], [4.415, 4.847, 22.564], [2.664, 8.986, 22.29], [7.856, 5.102, 20.456], [9.666, 1.012, 22.1], [9.715, 8.204, 18.404], [7.914, 6.213, 24.036], [2.837, 2.433, 18.15], [2.556, 1.25, 20.053], [0.928, 5.161, 20.412], [7.919, -0.199, 20.423], [4.415, 3.409, 24.097], [7.735, 3.903, 18.777], [8.947, 1.602, 16.316], [6.117, 6.506, 19.97], [1.917, 1.841, 15.127], [10.484, 9.295, 13.864], [5.997, 10.328, 18.527], [3.306, 6.69, 13.948], [5.472, 1.187, 14.782], [8.993, 10.286, 14.95], [6.073, 5.081, 18.506], [8.145, 2.476, 13.067], [3.802, 8.799, 15.271], [4.287, 9.108, 10.414], [8.716, 0.437, 18.063], [6.304, 9.851, 14.542], [9.668, 5.375, 16.21], [0.826, 4.179, 15.788], [1.048, 3.776, 18.307], [0.866, -0.089, 20.471], [8.712, 5.555, 14.37], [8.142, 2.358, 19.986]]}, "run_times": ["melt and quench of 2 cells with the learned potential PET-MAD, 64 runs (162 atoms): 2,066 to 5,110 s each on 4 vCPUs (AMD EPYC, Intel Xeon).", "r²SCAN relaxation in VASP, 114 runs (162 atoms): 1,235 to 19,064 s each on 16 vCPUs (AMD EPYC, Intel Xeon).", "HSE06 single point in VASP, 3 runs (162 atoms): 1,603 to 1,974 s each on 16 vCPUs (AMD EPYC)."]}